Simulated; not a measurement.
{"formula": "As2S3", "space_group": "P2_1/c", "property": "an insulator's quasiparticle gap, with spin–orbit coupling", "method": {"name": "G₀W₀ with spin–orbit coupling, starting from the crystal as relaxed in r²SCAN+rVV10", "program": "dft", "run_in": "G₀W₀ with spin–orbit coupling", "as_run": ["G₀W₀ from r²SCAN, by the DFT code, on the structure that r²SCAN+rVV10 relaxed in the DFT code, with the screening's full dependence on frequency and without phonons. Each band edge is then moved as spin–orbit coupling moves it in r²SCAN."], "by_quantity": ["band gap, least direct gap: G₀W₀ from r²SCAN, plus r²SCAN's shift by spin–orbit coupling"], "in_general": "One step of many-body perturbation theory corrects the band edges, usually r²SCAN's. With elements beyond Ni, each then moves as spin–orbit coupling moves it in r²SCAN. Excitons and phonons are left out. On 23 heavy-atom crystals it missed measured gaps by 0.2 eV on average and 0.9 at worst, mostly too wide. Beyond those, CsF's was 0.8 too narrow. Copper's filled d levels make gaps about 1 eV too narrow, probably partly because our basis is incomplete. The DFT code calculates the quasiparticle levels, and r²SCAN's with and without the coupling. Our own scripts extrapolate the first in plane waves and k-points, interpolate them onto the crystal's denser bands, and add the coupling's effect.", "caveats": ["No parameter was fitted to measurement, but r²SCAN is G₀W₀'s usual start here because it came nearest to measured gaps in tests, which may have included this crystal."]}, "notes": ["G₀W₀ from r²SCAN, by the DFT code, on the structure that r²SCAN+rVV10 relaxed in the DFT code, with the screening's full dependence on frequency and without phonons. Each band edge is then moved as spin–orbit coupling moves it in r²SCAN."], "caution": "Some of these results are doubtful; see the notes after them.", "structure": {"cell": {"a": 4.28, "b": 9.634, "c": 12.196, "beta": 110.06}, "sites": [["As", "4e", 0.0988, 0.3074, 0.2342], ["As", "4e", 0.3759, 0.179, 0.0129], ["S", "4e", 0.0572, 0.706, 0.1224], ["S", "4e", 0.1669, 0.1027, 0.1516], ["S", "4e", 0.3868, 0.6222, 0.9006]], "relaxed_in": "r²SCAN+rVV10", "starting_structure": "a measured one from the Crystallography Open Database"}, "values": {"band_gap_by_G₀W₀_plus_r²SCAN's_shift_by_spin–orbit_coupling_in_eV": 2.98, "least_direct_gap_by_G₀W₀_plus_r²SCAN's_shift_by_spin–orbit_coupling_in_eV": 3.21, "excess_of_the_least_direct_gap_over_the_band_gap_by_G₀W₀_plus_r²SCAN's_shift_by_spin–orbit_coupling_in_eV": 0.23}, "notes_on_the_results": {"notes": ["Band gap in G₀W₀, with spin–orbit coupling: 2.98 eV, indirect, from the zone-boundary point k = (0.5, 0, 0) to a point near k = (0.07, 0.28, −0.31). The least direct gap is 3.21 eV, at Γ. Here k is in the reciprocal axes of the conventional cell. Without the coupling the band gap is 2.99 eV. The steps and the error that follow are of that gap.", "In r²SCAN without rVV10, G₀W₀'s two edge states lie 2.10 eV apart. With bare exact exchange in place of r²SCAN's exchange and correlation they would lie 8.4 eV apart, so screening takes back 5.5 eV. The quasiparticles' weights Z are 0.75 at the top and 0.78 at the bottom.", "Convergence: 12 k-points, with the screening and the empty bands cut off at 100 eV, give an unconverged 2.89 eV. Extrapolating the mesh, from 8 and 12 points, changes that by 0.00 eV. Extrapolating the basis, by runs with harder PAW files and cutoffs of up to 260 eV on a coarser mesh, and by a remainder that is fitted to higher cutoffs in small cells, changes it by +0.10 eV. An edge lies between the mesh's points, where the correction is interpolated. The numerical error is about ±0.06 eV, mostly from the basis."], "on_the_method": {"caveats": ["An edge lies between the mesh's points, where the correction is interpolated. The numerical error is about ±0.06 eV, mostly from the basis."], "uncertainty_of_the_calculation": {"band gap": "0.06 eV"}}}, "run_times": {"this_calculation": ["G₀W₀@r²SCAN quasiparticle energies with their ground state, 3 runs (20 atoms): from 5.5 min (2 k-points, 2,369 bands, 165 eV screening cutoff) to 12 min (12 k-points, 1,168 bands, 100 eV screening cutoff) on 16 vCPUs (Intel Xeon), summing to 23 min.", "G₀W₀@r²SCAN quasiparticle energies with their ground state, 2 runs (20 atoms, 2 k-points): 4.1 min (1,168 bands, 100 eV screening cutoff) and 23 min (1,250 bands, 105 eV screening cutoff) on 4 vCPUs (Intel Xeon).", "G₀W₀@r²SCAN quasiparticle energies with their ground state (20 atoms, 2 k-points, 4,592 bands, 260 eV screening cutoff): 13 min on 60 vCPUs (AMD EPYC).", "r²SCAN+rVV10 single point with band energies, 2 runs (20 atoms, 20 k-points): 15 s (bands at 3 k-points) and 41 s (bands at 6 k-points) on 4 vCPUs (AMD EPYC).", "r²SCAN single point (20 atoms, 20 k-points): 15 s on 4 vCPUs (Intel Xeon).", "r²SCAN single point (20 atoms, 84 k-points): 9 s on 16 vCPUs (Intel Xeon).", "r²SCAN single point with band energies, 3 runs (20 atoms, 20 k-points): from 7 s (bands at 37 k-points) to 15 s (bands at 72 k-points) on 16 vCPUs, summing to 33 s.", "r²SCAN single point with band energies (20 atoms, 20 k-points, bands at 3 k-points): 11 s on 4 vCPUs (Intel Xeon).", "r²SCAN+SOC single point with band energies (20 atoms, 20 k-points, with a search for the band edges over many further k-points): 36 min on 16 vCPUs (AMD EPYC).", "Together these used 30 vCPU-hours."]}}